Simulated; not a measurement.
{"formula": "K5AsS4Cl2", "space_group": "Amm2", "property": "effective masses", "method": {"name": "r²SCAN+rVV10 without spin–orbit coupling or phonons, as the bare bands' conductivity masses, averaged over each edge's carriers at 300 K", "program": "The DFT code and BoltzTraP2 26.3.1", "known_error": "In our tests against HSE06 with spin–orbit coupling, r²SCAN's mean masses were 8% off for the electrons of 12 semiconductors and 13% off for the holes of nine, which were mostly too light."}, "notes": ["A carrier's mass is the harmonic mean over directions.", "The distance to the next band is the least at one k-point, among the states within 0.1 eV of the edge.", "Values are capped at 50 mₑ. A heavier mass is only rough, and the interpolation's noise can make it far too light.", "Coordinates of k are in the reciprocal axes of the conventional cell.", "The remaining notes are on the crystal's structure and ground state.", "The gap in r²SCAN+rVV10 is typically 20 to 30% too narrow, by our tests."], "values": {"electron_mass_mₑ": 1.7, "electron_masses_by_direction_mₑ": {"along b": 0.9, "along c": 2.0, "along a": 8.6}, "electron_density_of_states_mass_mₑ": 2.0, "effective_density_of_conduction_states_at_300_K_per_cm3": 7.2e+19, "conduction_bottom_at": "zone-boundary point k = (0, 1, 0)", "distance_to_the_next_conduction_band_eV": 1.71, "hole_mass_mₑ": 2.5, "hole_masses_by_direction_mₑ": {"along b": 1.4, "along c": 2.1, "along a": "over 50"}, "hole_density_of_states_mass_mₑ": 3.8, "effective_density_of_valence_states_at_300_K_per_cm3": 1.8e+20, "valence_top_at": "zone-boundary point k = (0.5, 1, 0)", "distance_to_the_next_valence_band_eV": 0.17}, "structure": {"cell": {"a": 9.391, "b": 10.466, "c": 7.457}, "sites": [["K", "2a", 0, 0, 0], ["K", "8f", 0.2585, 0.1947, 0.4895], ["As", "2b", 0.5, 0, 0.965], ["S", "4c", 0.3109, 0, 0.1346], ["S", "4e", 0.5, 0.1658, 0.791], ["Cl", "4d", 0, 0.2318, 0.742]], "relaxed_in": "r²SCAN+rVV10", "starting_structure": "a calculated one from the Alexandria database"}, "ground_state": {"method": "r²SCAN+rVV10", "program": "dft", "energy_above_hull_meV_per_atom": 60, "magnetic_order": "none"}, "notes_on_the_results": {"notes": ["The valence band comes within 0.02 eV of its top at the zone-boundary point k = (0, 1, 0) too.", "Holes, whose edge lies at the zone-boundary point k = (0.5, 1, 0): 1.40 mₑ along b, 2.15 along c and 4500 along a, with a harmonic mean of 2.55. Their band comes within 0.02 eV of that edge at the zone-boundary point k = (0, 1, 0), where the gap counts as direct. Their density-of-states mass, with all bands and valleys, is 3.77 mₑ. At the edge's own wavevector, the next band lies 0.23 eV lower. Among the states within 0.1 eV of the edge, that vertical distance falls to about 0.17 eV."]}, "run_times": {"this_property": ["r²SCAN+rVV10 single point with band energies, 5 runs (12 atoms, 32 k-points): from 9 s (bands at 32 k-points) to 27 s (bands at 320 k-points) on 16 vCPUs, summing to 86 s.", "BoltzTraP2, band interpolation and Boltzmann transport (12 atoms, 4 bands, 269 irreducible k-points): 3 s on 4 vCPUs (Intel Xeon).", "Together these used 23 vCPU-minutes."]}}